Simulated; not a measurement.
{"formula": "EuCrAmSnO6", "space_group": "F-43m", "property": "magnetic ground state among collinear orders", "method": {"name": "r²SCAN+U (U = 1 eV on Cr)", "program": "dft", "known_error": "On oxides and halides with a U in our tests, it told rightly whether a magnet has a net moment or is an antiferromagnet in 158 of 184, missed measured ordered moments by 0.3 μB on average, and gave an order to 10 of 11 that really have none."}, "notes": ["The moments are spins alone, and a site's is that within a sphere whose radius is about 0.4 of its atom's shortest bond.", "The values with spin–orbit coupling rest on a further run, with no atom moved and the spins started along c. All the others leave it out.", "The polarisation is averaged over about 0.1 eV.", "Eu's filled 4f levels lie too high, and can add states of one spin at the Fermi level, so the polarisation may be far too large.", "One compound that might be among its lowest competing phases, EuCr₄Am₃O₁₂ (structure by analogy, space group Pm, with 20 atoms in its primitive cell), went uncalculated, so the energy above the hull may be too low.", "Nearly all the compounds of Am from which the hull is built are copies of like elements' compounds, so a missing competing phase is likelier than usual.", "r²SCAN puts Eu's filled 4f levels too high, which narrows the gap of a compound of divalent Eu or closes it, and its volume can be 5% too small.", "A partly filled 5f shell has several states in r²SCAN, and a calculation can end in one that is up to 0.1 eV per atom above the lowest, with another gap and another ranking of the magnetic orders. In our tests against measurement, r²SCAN bound trivalent americium too weakly, by about 0.8 eV for each Am atom, and tetravalent by 0.4. So it can make americium divalent where it really isn't.", "The moments on americium are the spins alone, without the orbital moment. In trivalent americium, the usual kind, the orbital moment cancels the spin, so americium may really have no moment."], "caution": "Some of these results are doubtful; see the notes after them.", "values": {"magnetic_order": "ferrimagnetic", "net_moment_μB_per_formula_unit": 10.0, "magnetisation_T": 0.94, "site_moments_μB": {"Eu": 6.58, "Cr": -2.36, "Am": 6.09, "O": -0.04}, "spin_polarisation_at_fermi_level_percent": 100, "whole_band_gap_of_the_insulating_spin_eV": 2.29, "with_spin_orbit": {"sizes_of_spin_moments_μB": {"Eu": 6.56, "Cr": 2.36, "Am": 5.91}, "net_spin_moment_μB_per_formula_unit": 9.82}, "without_it_on_the_same_k_points": {"sizes_of_spin_moments_μB": {"Eu": 6.58, "Cr": 2.36, "Am": 6.09}, "net_spin_moment_μB_per_formula_unit": 10.0}}, "structure": {"cell": {"a": 7.912}, "sites": [["Eu", "4a", 0, 0, 0], ["Cr", "4c", 0.25, 0.25, 0.25], ["Am", "4b", 0.5, 0.5, 0.5], ["Sn", "4d", 0.75, 0.75, 0.75], ["O", "24g", 0.0037, 0.25, 0.25]], "relaxed_in": "r²SCAN+U (U = 1 eV on Cr)", "starting_structure": "a guess, made by putting other elements into another crystal's structure, with its cell estimated from like compounds, by learned potentials and a fit to DFT's volumes"}, "ground_state": {"method": "r²SCAN+U", "program": "dft", "energy_above_hull_meV_per_atom": 127}, "notes_on_the_results": {"notes": ["By their coarse meshes of k-points, the list's energies can be several meV off.", "Cr and Am spins are opposed in all of the Am–Cr pairs at 3.43 Å. The pairs of Cr and Am spins that O bridges at over 140° are Am–O–Am at 5.59 Å (179°), all parallel.", "This is the lowest state found from 24 collinear starts. The list's distances and energies, per Eu or Cr or Am atom, are from rougher runs with fewer k-points, on one structure close to the final one. With the two compared states relaxed and with the full k-points, this state lies 8.3 meV per Eu or Cr or Am atom below parallel spins. The list leaves out further states, from +0.4 up.", "The starting structure's symmetry leaves electrons in a partly filled degenerate level, so strains that split it were tried too, and led to this state. Parallel spins weren't found with the same distortion, so the small difference between the two may hold more than a coupling of the spins.", "A distortion to a lower symmetry strains the crystal by up to 0.3%, which is averaged out in the structure that is given.", "The electrons with a U may settle in several states, and this is the lowest that a search found in this cell.", "It is a half-metal, with its gap in the minority spin. r²SCAN puts the filled 5f levels of americium too high and the empty ones too low, which can close a gap, and then makes its magnetic order and spin polarisation unreliable.", "The crystal comes out as a metal with its U, which suits insulators: a U favours moments, and an order of charges or orbitals that would open a gap can be missed."]}}